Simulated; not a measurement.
{"formula": "FeBeSi", "space_group": "Fdd2", "property": "relaxed structure and formation energy", "method": {"name": "r²SCAN", "program": "dft", "known_error": "On alloys and other crystals with few anions or none in our tests, it missed measured formation enthalpies by 0.05 eV per atom and volumes by 1.5% on average. Its competing phases and elements may have used any of our builds. Put on one zero, their energies agreed within 0.13 meV per atom in nine of ten, but about one magnetic run in fifty ended in another state."}, "notes": ["A learned potential took the relaxation's first steps, and DFT finished it. No distortion of lower symmetry was looked for, except any that an order of spins or orbitals brings, so the crystal may be unstable against one.", "The hull is built from a list of measured and predicted phases of these elements, in the same method. Most of those were relaxed by a learned potential and then loosely by DFT, which in a few left the potential's cell as it was.", "In our tests the cohesive energies of 22 transition metals missed by 0.4 eV per atom on average, and a compound carries its elements' errors in proportion.", "The formation energy is relative to ferromagnetic bcc Fe, hcp Be and diamond Si.", "Our list of phases has no other structure of this formula, so none was compared.", "r²SCAN puts the magnetic metals Cr, Fe and Co too low in energy beside many of their compounds, so one that has been made can seem unstable, most of all where that element is among its competing phases. In our tests, the formation energies of CoSb, Co₂P, Zr₂Co, HfCo₂, FeGe, FeSi and Cr₃Si lay about 0.1 to 0.2 eV per atom above measured ones, but those of Pt's alloys with Cr or Fe (CrPt₃, FePt, FePt₃ and Fe₃Pt) lay about as far below.", "In an intermetallic compound, boride, carbide or silicide of a transition metal, the gap in r²SCAN can be too wide as well as too narrow."], "structure": {"cell": {"a": 4.142, "b": 7.776, "c": 7.131}, "sites": [["Fe", "8a", 0, 0, 0], ["Be", "8a", 0, 0, 0.3263], ["Si", "8a", 0, 0, 0.6627]], "relaxed_in": "r²SCAN", "before_relaxation": {"source": "a calculated one from the Alexandria database", "space_group": "Fdd2", "cell": {"a": 4.172, "b": 7.831, "c": 7.199}, "sites": [["Fe", "8a", 0, 0, 0], ["Be", "8a", 0, 0, 0.3262], ["Si", "8a", 0, 0, 0.6625]]}}, "values": {"formation_energy_eV_per_atom": -0.27, "energy_above_hull_meV_per_atom": 0, "cohesive_energy_eV_per_atom": 4.65, "band_gap_eV": 0.94, "gap_is_direct": false, "least_direct_gap_eV": 1.14, "density_g_per_cm3": 5.38, "volume_Å3_per_atom": 9.57, "magnetic_order": "none", "dimensions_of_bonding": 3, "is_polar": true, "nearest_neighbours_Å": {"Fe–Be": 2.27, "Be–Si": 2.29}, "neighbours": {"Fe": "5 Be (2 at 2.27, 1 at 2.33 and 2 at 2.41 Å), 5 Si (2 at 2.29, 2 at 2.37 and 1 at 2.41 Å) and 4 Fe at 2.83 Å", "Be": "5 Fe (2 at 2.27, 1 at 2.33 and 2 at 2.41 Å) and 5 Si (2 at 2.29, 2 at 2.38 and 1 at 2.40 Å)", "Si": "5 Be (2 at 2.29, 2 at 2.38 and 1 at 2.40 Å) and 5 Fe (2 at 2.29, 2 at 2.37 and 1 at 2.41 Å)"}, "shortest_distances_of_other_pairs_Å": {"Be–Be": 2.83, "Si–Si": 2.83}, "lowest_mixture_of_other_formulas": [{"formula": "FeBe2", "space_group": "P6_3/mmc", "share_of_atoms": 0.5, "formation_energy_eV_per_atom": -0.233, "structure_is_from": "the Materials Project"}, {"formula": "FeSi2", "space_group": "Cmce", "share_of_atoms": 0.5, "formation_energy_eV_per_atom": -0.284, "structure_is_from": "the Materials Project"}], "energy_above_that_mixture_meV_per_atom": -12}, "measured": ["Measured on FeSiBe (Γ): density 5.13 g/cm³."], "notes_on_the_results": {"notes": ["The relaxed crystal is itself among the listed phases, one from Alexandria.", "No moments survive from a start with parallel spins.", "The band gap is indirect, from the zone-boundary point k = (0.5, 0.5, 0.5) to a point near k = (0.63, 0, 0). The least direct gap lies at the zone-boundary point k = (0.5, 0.5, 0.5). Here k is in the reciprocal axes of the conventional cell."]}, "run_times": {"relaxation_and_ground_state": ["The learned potential PET-OMat, first guess at the structure, which DFT may not use (6 atoms): 9 s on 4 vCPUs (AMD EPYC).", "r²SCAN single point, 3 runs (6 atoms): from 8 s (9×9×9 k-mesh) to 11 s (768 k-points) on 4 vCPUs (Intel Xeon), summing to 29 s.", "r²SCAN relaxation (6 atoms, 7×7×7 k-mesh, 7 steps): 10 s on 4 vCPUs (Intel Xeon).", "r²SCAN single point with band energies, 2 runs (6 atoms, 384 k-points): 6 s (bands at 63 k-points) and 13 s (bands at 332 k-points) on 4 vCPUs (Intel Xeon).", "Together these used 4.5 vCPU-minutes."]}}